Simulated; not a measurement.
{"formula": "Ca5TeSe4", "space_group": "I4/m", "property": "band gap under pressure", "method": {"name": "r²SCAN+rVV10, from cells of slightly less and more volume with the shape and atoms relaxed, at 0 K", "program": "dft", "known_error": "In our tests of r²SCAN on nine mostly stiff crystals without moments, the gap's dE/d ln V was on average 1.0 eV from the measured one and its dE/dP 7 meV per GPa, though a soft crystal's error per GPa can be many times that."}, "notes": ["The slopes leave out spin–orbit coupling, which can change them.", "The remaining notes are on the crystal's structure and ground state.", "The gap in r²SCAN+rVV10 is typically 20 to 30% too narrow, by our tests.", "With spin–orbit coupling a gap in r²SCAN+rVV10 is usually too narrow, so it needn't be nearer the real one than the gap without."], "values": {"gap_slope_with_pressure_meV_per_GPa": -50.4, "gap_slope_with_log_volume_eV": 2.55, "least_direct_gap_slope_with_log_volume_eV": 1.76, "hydrostatic_bulk_modulus_GPa": 50.6}, "structure": {"cell": {"a": 9.48, "c": 6.014}, "sites": [["Ca", "2a", 0, 0, 0], ["Ca", "8h", 0.1897, 0.3952, 0], ["Te", "2b", 0, 0, 0.5], ["Se", "8h", 0.1026, 0.6991, 0]], "relaxed_in": "r²SCAN+rVV10", "starting_structure": "a calculated one from the Alexandria database"}, "ground_state": {"method": "r²SCAN+rVV10", "program": "dft", "energy_above_hull_meV_per_atom": 20, "band_gap_eV": 2.29, "band_gap_with_spin_orbit_eV": 2.12, "magnetic_order": "none"}, "notes_on_the_results": {"notes": ["With 2% less and more volume (steps of 0.02 in ln V), and the shape and atoms relaxed, the pressure changes by +1.05 and −0.97 GPa, which is a bulk modulus of 50.6 GPa. Each 1% of volume changes a by 0.33% and c by 0.34%.", "The r²SCAN+rVV10 gap changes by −52 meV when squeezed and by +50 meV when stretched, so dE/d ln V is 2.55 eV and dE/dP is −50.4 meV per GPa.", "The least direct gap changes by −36 meV when squeezed and by +34 meV when stretched, so its dE/d ln V is 1.76 eV and its dE/dP is −34.7 meV per GPa."]}, "run_times": {"this_property": ["r²SCAN+rVV10 relaxation in a fixed cell, 5 runs (10 atoms, 160 k-points): from 7 s to 9 s (both of those: 1 step) on 16 vCPUs (AMD EPYC), summing to 42 s.", "r²SCAN+rVV10 single point with band energies, 3 runs (10 atoms, 32 k-points, bands at 39 k-points): 20 to 21 s each on 4 vCPUs (AMD EPYC), summing to 61 s.", "Together these used 15 vCPU-minutes."]}}